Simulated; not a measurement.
{"formula": "Ni5Pt7", "space_group": "Cmmm", "property": "relaxed structure and formation energy", "method": {"name": "r²SCAN", "program": "dft", "known_error": "On magnetic metals in our tests, it missed measured formation enthalpies by 0.08 eV per atom and volumes by 2% on average. Its competing phases and elements may have used any of our builds. Put on one zero, their energies agreed within 0.13 meV per atom in nine of ten, but about one magnetic run in fifty ended in another state."}, "notes": ["A learned potential took the relaxation's first steps, and DFT finished it. No distortion of lower symmetry was looked for, except any that an order of spins or orbitals brings, so the crystal may be unstable against one.", "The values with spin–orbit coupling rest on a further run, with no atom moved and the spins started along c. All the others leave it out.", "The hull is built from a list of measured and predicted phases of these elements, in the same method. Most of those were relaxed by a learned potential and then loosely by DFT, which in a few left the potential's cell as it was.", "In our tests the cohesive energies of 22 transition metals missed by 0.4 eV per atom on average, and a compound carries its elements' errors in proportion.", "The states at the Fermi level are averaged over about 0.1 eV.", "A label such as Ni1 counts that element's sites, in the structure's order.", "The formation energy is relative to ferromagnetic fcc Ni and fcc Pt.", "r²SCAN can give a metal moments that are too large, or that the real one lacks, and can choose the wrong order."], "values": {"formation_energy_eV_per_atom": -0.08, "energy_above_hull_meV_per_atom": 48, "cohesive_energy_eV_per_atom": 5.33, "band_gap_eV": 0.0, "states_at_fermi_level_per_eV_per_atom": 0.98, "unenhanced_sommerfeld_coefficient_mJ_per_K2_per_mol_of_atoms": 2.3, "density_g_per_cm3": 16.87, "volume_Å3_per_atom": 13.61, "magnetic_order": "ferromagnetic", "kind_of_order_is_decided_in_this_method": true, "net_moment_μB_per_formula_unit": 7.07, "formation_energy_with_spin_orbit_eV_per_atom": -0.072, "band_gap_with_spin_orbit_eV": 0.0, "states_at_fermi_level_with_spin_orbit_per_eV_per_atom": 1.06, "dimensions_of_bonding": 3, "is_polar": false, "nearest_neighbours_Å": {"Ni–Pt": 2.51, "Ni–Ni": 2.64}, "neighbours": {"Ni1": "2 Ni at 2.64 Å and 10 Pt (8 at 2.69 and 2 at 2.70 Å) [cuboctahedron]", "Ni2": "6 Pt (4 at 2.59 and 2 at 2.60 Å) and 6 Ni (4 at 2.69 and 2 at 2.70 Å) [cuboctahedron]", "Ni3": "7 Pt (1 at 2.51, 4 at 2.61 and 2 at 2.71 Å) and 5 Ni (1 at 2.64 and 4 at 2.69 Å) [cuboctahedron]", "Pt1": "2 Ni at 2.70 Å and 10 Pt (8 at 2.73 and 2 at 2.85 Å) [cuboctahedron]", "Pt2": "7 Ni (1 at 2.51, 4 at 2.59 and 2 at 2.71 Å) and 5 Pt (4 at 2.76 and 1 at 2.85 Å) [cuboctahedron]", "Pt3": "5 Ni (1 at 2.60, 2 at 2.61 and 2 at 2.69 Å) and 7 Pt at 2.62 to 2.81 Å [cuboctahedron]"}, "lowest_mixture_of_other_formulas": [{"formula": "NiPt2", "space_group": "I4/mmm", "share_of_atoms": 0.5, "formation_energy_eV_per_atom": -0.125, "structure_is_from": "Alexandria"}, {"formula": "NiPt", "space_group": "P4/mmm", "share_of_atoms": 0.5, "formation_energy_eV_per_atom": -0.132, "structure_is_from": "the Materials Project"}], "energy_above_that_mixture_meV_per_atom": 48}, "structure": {"cell": {"a": 5.395, "b": 16.004, "c": 3.782}, "sites": [["Ni", "2a", 0, 0, 0], ["Ni", "4f", 0.25, 0.25, 0.5], ["Ni", "4i", 0, 0.1652, 0], ["Pt", "2b", 0.5, 0, 0], ["Pt", "4i", 0, 0.3217, 0], ["Pt", "8q", 0.2428, 0.0877, 0.5]], "relaxed_in": "r²SCAN", "before_relaxation": {"source": "a calculated one from the Alexandria database", "space_group": "Cmmm", "cell": {"a": 5.423, "b": 16.189, "c": 3.805}, "sites": [["Ni", "2a", 0, 0, 0], ["Ni", "4f", 0.25, 0.25, 0.5], ["Ni", "4i", 0, 0.1662, 0], ["Pt", "2b", 0.5, 0, 0], ["Pt", "4i", 0, 0.3227, 0], ["Pt", "8q", 0.2432, 0.0875, 0.5]]}}, "notes_on_the_results": {"notes": ["Another structure of this formula, one from Alexandria in space group C2/m, lies 2 meV per atom below the crystal, which counts as a tie, and has nearly the same volume."]}, "run_times": {"relaxation_and_ground_state": ["The learned potential PET-OMat, first guess at the structure, which DFT may not use (12 atoms): 10 s on 4 vCPUs (AMD EPYC).", "r²SCAN single point, 10 runs (12 atoms): from 14 s (224 k-points, light settings) to 38 s (256 k-points, spin-polarised, light settings) on 4 vCPUs (Intel Xeon), summing to 4.7 min.", "r²SCAN single point, 18 runs (spin-polarised): from 10 s (12 atoms, 288 k-points, light settings) to 3.3 min (24 atoms, 144 k-points, light settings) on 16 vCPUs, summing to 15 min.", "r²SCAN relaxation, 2 runs (12 atoms, 240 k-points, spin-polarised): 14 s (2 steps) and 25 s (5 steps) on 16 vCPUs (AMD EPYC).", "r²SCAN single point with band energies (12 atoms, 486 k-points, bands at 215 k-points, spin-polarised): 25 s on 16 vCPUs (AMD EPYC).", "r²SCAN single point with density of states (12 atoms, 140 k-points, 1,120-point k-mesh for the density of states, spin-polarised): 28 s on 16 vCPUs (AMD EPYC).", "r²SCAN+SOC single point with density of states (12 atoms, 140 k-points, 1,120-point k-mesh for the density of states): 57 s on 16 vCPUs (AMD EPYC).", "Together these used 5.1 vCPU-hours."]}}